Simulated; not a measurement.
{"formula": "KAuNpS3", "space_group": "Cmcm", "property": "magnetic ground state among collinear orders", "method": {"name": "r²SCAN+rVV10", "program": "dft", "known_error": "On compounds of Ce, Yb and the actinides in our tests, it told rightly whether a magnet has a net moment or is an antiferromagnet in 29 of 41, and gave moments to 30 of 43 that have no magnetic order."}, "notes": ["The moments are spins alone, and a site's is that within a sphere whose radius is about 0.4 of its atom's shortest bond.", "A label such as S1 counts that element's sites, in the structure's order.", "The values with spin–orbit coupling rest on a further run, with no atom moved and the spins started along c. All the others leave it out. A small change in an actinide's spin doesn't show that the coupling matters little.", "A partly filled 5f shell has several states in r²SCAN, and a calculation can end in one that is up to 0.1 eV per atom above the lowest, with another gap and another ranking of the magnetic orders.", "The moments on neptunium are the spins alone, without the orbital moment, which opposes the spin and is usually as large or larger. The real moments on neptunium, and their order, may be quite different, or they may vanish.", "The fillings of the 5f orbitals in these states weren't compared, so some of the difference between them may not be a coupling of the spins.", "r²SCAN puts the filled 5f levels of neptunium too high and the empty ones too low, so the real gap may be much wider than r²SCAN's.", "With spin–orbit coupling a gap in r²SCAN+rVV10 is usually too narrow, so it needn't be nearer the real one than the gap without."], "caution": "Some of these results are doubtful; see the notes after them.", "values": {"magnetic_order": "antiferromagnetic", "kind_of_order_is_decided_in_this_method": true, "net_moment_μB_per_formula_unit": 0.0, "site_moments_μB": {"Au": [0.04, -0.04], "Np": [2.99, -2.99], "S1": [0.06, -0.06], "S2": [0.06, -0.06]}, "with_spin_orbit": {"sizes_of_spin_moments_μB": {"Np": 2.84}}, "without_it_on_the_same_k_points": {"sizes_of_spin_moments_μB": {"Np": 2.99}}, "list_of_orders": [{"order": "the ground state's order (spins opposed in none of the Np–Np pairs at 4.05 Å, none at 5.15 Å and all at 7.28 Å)", "energy_meV_per_magnetic_atom": -123}, {"order": "spins opposed in none of the Np–Np pairs at 4.05 Å, half at 5.15 Å and all at 7.28 Å", "energy_meV_per_magnetic_atom": -117}, {"order": "spins opposed in none of the Np–Np pairs at 4.05 Å, half at 5.15 Å and none at 7.28 Å", "energy_meV_per_magnetic_atom": -117}, {"order": "spins opposed in all of the Np–Np pairs at 4.05 Å, none at 5.15 Å and half at 7.28 Å", "energy_meV_per_magnetic_atom": -109}, {"order": "spins opposed in all of the Np–Np pairs at 4.05 Å, all at 5.15 Å and half at 7.28 Å", "energy_meV_per_magnetic_atom": -101}, {"order": "parallel spins", "energy_meV_per_magnetic_atom": 0}]}, "structure": {"cell": {"a": 4.056, "b": 13.873, "c": 10.331}, "sites": [["K", "4c", 0, 0.2606, 0.25], ["Au", "4c", 0, 0.5576, 0.25], ["Np", "4a", 0, 0, 0], ["S", "4c", 0, 0.9377, 0.25], ["S", "8f", 0, 0.3706, 0.5386]], "relaxed_in": "r²SCAN+rVV10", "starting_structure": "a calculated one from the Alexandria database"}, "ground_state": {"method": "r²SCAN+rVV10", "program": "dft", "energy_above_hull_meV_per_atom": 0}, "notes_on_the_results": {"notes": ["By their coarse meshes of k-points, the list's energies can be several meV off.", "Spins are parallel out to 6.57 Å, and opposed in all of the Np–Np pairs at 7.23 Å and in none at 8.11 Å. The spins form alternating (010) layers, 6.9 Å apart. The pairs that S bridges at over 140° are Np–S–Np at 5.17 Å (143°), all parallel.", "This is the lowest state found from ten collinear starts. The list's distances and energies, per Np, are from rougher runs with fewer k-points, on the structure relaxed from parallel spins. With the two compared states relaxed and with the full k-points, this state lies 127 meV per Np below parallel spins. The list leaves out further states, from −105 up."]}}